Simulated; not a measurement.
{"formula": "Sr2CaOsO6", "space_group": "P2_1/c", "property": "magnetic ground state among collinear orders", "method": {"name": "r²SCAN", "program": "dft", "known_error": "On insulators without a U in our tests, it told rightly whether a magnet has a net moment or is an antiferromagnet in 124 of 135, missed measured ordered moments by 0.4 μB on average, and gave an order to 9 of 22 that really have none. Its competing phases and elements may have used any of our builds. Put on one zero, their energies agreed within 0.13 meV per atom in nine of ten, but about one magnetic run in fifty ended in another state."}, "notes": ["The moments are spins alone, and a site's is that within a sphere whose radius is about 0.4 of its atom's shortest bond. That holds only a third to three quarters of a 4d or 5d ion's spin.", "A label such as O1 counts that element's sites, in the structure's order.", "The values with spin–orbit coupling rest on a further run, with no atom moved and the spins started along c. All the others leave it out.", "The magnetic orders were compared without spin–orbit coupling, which is strong on Os, and can change which is lowest."], "caution": "Some of these results are doubtful; see the notes after them.", "structure": {"cell": {"a": 5.759, "b": 5.856, "c": 9.974, "beta": 125.22}, "sites": [["Sr", "4e", 0.2591, 0.0422, 0.7484], ["Ca", "2a", 0, 0, 0], ["Os", "2d", 0.5, 0, 0.5], ["O", "4e", 0.1953, 0.0224, 0.2725], ["O", "4e", 0.2735, 0.6933, 0.0417], ["O", "4e", 0.3586, 0.2353, 0.0439]], "relaxed_in": "r²SCAN", "starting_structure": "a calculated one from the Alexandria database"}, "values": {"magnetic_order": "antiferromagnetic", "kind_of_order_is_decided_in_this_method": true, "net_moment_μB_per_formula_unit": 0.0, "site_moments_μB": {"Os": [0.87, -0.87], "O1": [0.06, -0.06], "O2": [0.1, -0.1], "O3": [0.05, -0.05]}, "with_spin_orbit": {"sizes_of_spin_moments_μB": {"Os": 0.82}}, "without_it_on_the_same_k_points": {"sizes_of_spin_moments_μB": {"Os": 0.87}}, "list_of_orders": [{"order": "the ground state's order (spins opposed in all of the Os–Os pairs at 5.76 Å, half at 5.78 Å and none at 5.85 Å)", "energy_meV_per_magnetic_atom": -4.5}, {"order": "parallel spins", "energy_meV_per_magnetic_atom": 0}, {"order": "spins opposed in none of the Os–Os pairs at 5.76 Å, half at 5.78 Å and none at 5.85 Å", "energy_meV_per_magnetic_atom": 9.7}, {"order": "spins opposed in none of the Os–Os pairs at 5.76 Å, half at 5.78 Å and all at 5.85 Å", "energy_meV_per_magnetic_atom": 9.7}]}, "ground_state": {"method": "r²SCAN", "program": "dft", "energy_above_hull_meV_per_atom": 0}, "notes_on_the_results": {"notes": ["By their coarse meshes of k-points, the list's energies can be several meV off.", "Learned potentials relaxed some other structures of this formula and put them higher, and DFT didn't calculate them, so one may still be lower.", "Spins are opposed in all of the Os–Os pairs at 5.76 Å and in half at 5.78 Å. The spins form alternating (100) layers, 4.7 Å apart.", "This is the lowest state found from ten collinear starts. The list's distances and energies, per Os, are from rougher runs with fewer k-points, on the structure relaxed from parallel spins. With the two compared states relaxed and with the full k-points, this state lies 5.1 meV per Os below parallel spins. The list leaves out further states, from +5.3 up.", "The ground state's band edges weren't searched for again with spin–orbit coupling, so its gap with that may be too wide.", "Without a U, the gap in r²SCAN of a compound with moments on an open d shell can be several times too narrow."]}}